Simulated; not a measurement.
{"formula": "Y3MoO6", "space_group": "R-3", "property": "dielectric response", "method": {"name": "r²SCAN+U (U = 2.7 eV on Mo) finite displacements for the vibrations and the Born charges, by forces and Berry phases, and HSE06 perturbation theory for the electronic permittivity, at 0 K, in its magnetic order and averaged over that order's domains", "program": "dft", "known_error": "In our tests of this method on magnetic insulators in which HSE06 gave a value, most of them with a U, the electronic permittivity was typically 5% from the measured one (12 crystals, whose mean errors reached 10%), and the static one typically 7% (15, many measured at room temperature, whose mean errors reached 21%), but no tested crystal had a moment on a 4d or 5d metal."}, "notes": ["Perturbation theory here doesn't take r²SCAN with spin, so the electronic permittivity is HSE06's, on the same structure.", "The indices and the reflectance, at normal incidence, hold well below the gap and above the vibrations, and the polarisability is by Clausius and Mossotti's relation. A single permittivity is a mean over directions, and the single index and the reflectance follow from the mean electronic permittivity. The principal indices are listed lowest first, and the birefringence is their spread.", "Tensors have x along a and y in the plane of a and b, and a Born tensor is that of the atom at its site's listed position, with a row for each direction of the field. An element's sites are numbered in the structure's order.", "The listed frequencies are harmonic, at Γ and transverse, with each degenerate set given once. Stability away from Γ wasn't calculated.", "The remaining notes are on the crystal's structure and ground state.", "The gap in r²SCAN+U may be too narrow, but a U on Mo or W can also open a gap in a crystal that is really a metal.", "r²SCAN+U can choose the wrong magnetic order, or give one to a crystal that really has none."], "structure": {"cell": {"a": 9.478, "c": 10.968}, "sites": [["Y", "18f", 0.041, 0.2665, 0.2057], ["Mo", "3a", 0, 0, 0], ["Mo", "3b", 0, 0, 0.5], ["O", "18f", 0.0266, 0.2121, 0.4039], ["O", "18f", 0.0279, 0.1859, 0.8767]], "relaxed_in": "r²SCAN+U (U = 2.7 eV on Mo)", "starting_structure": "a calculated one from the Alexandria database"}, "values": {"static_permittivity": 11.2, "electronic_permittivity": 3.91, "ionic_permittivity": 7.26, "refractive_index": 1.98, "principal_refractive_indices": [1.965, 1.984, 1.984], "birefringence": 0.019, "reflectance_below_the_gap": 0.108, "electronic_polarisability_Å3_per_formula_unit": 16.7, "static_permittivity_tensor": [[11.5, 0, 0], [0, 11.5, 0], [0, 0, 10.5]], "electronic_permittivity_tensor": [[3.94, 0, 0], [0, 3.94, 0], [0, 0, 3.86]], "born_charges_e": [{"site": "Y", "mean": 3.72, "tensor": [[3.88, 0.04, 0.04], [0.06, 3.7, 0.01], [-0.09, -0.01, 3.59]]}, {"site": "Mo1", "mean": 2.94, "tensor": [[2.59, 0, 0], [0, 2.59, 0], [0, 0, 3.65]]}, {"site": "Mo2", "mean": 3.07, "tensor": [[3.54, 0.11, 0], [-0.11, 3.54, 0], [0, 0, 2.12]]}, {"site": "O1", "mean": -2.36, "tensor": [[-2.0, 0.1, -0.1], [0.13, -2.4, 0.49], [0.01, 0.44, -2.67]]}, {"site": "O2", "mean": -2.37, "tensor": [[-2.41, 0.19, -0.23], [0.17, -2.8, 0.46], [-0.24, 0.53, -1.89]]}], "infrared_active_frequencies_cm-1": [113, 121, 160, 173, 197, 231, 252, 270, 295, 337, 347, 361, 379, 380, 410, 420, 468, 470, 521, 565], "permittivity_that_each_adds": [0.01, 0.02, 0.01, 0.02, 0.26, 0.63, 0.28, 0.14, 0.35, 0.42, 1.47, 0.03, 1.18, 0.35, 0.77, 0.69, 0.06, 0.36, 0.15, 0.08], "other_optical_frequencies_cm-1": [144, 164, 178, 199, 244, 269, 281, 303, 351, 363, 372, 382, 408, 453, 517, 581, 597, 634], "highest_polar_longitudinal_frequency_cm-1": 645}, "ground_state": {"method": "r²SCAN+U", "program": "dft", "energy_above_hull_meV_per_atom": 0, "magnetic_order": "antiferromagnetic"}, "notes_on_the_results": {"notes": ["Of the 7.26 that the ions add to the mean permittivity, 1.47 comes from the vibration at 347 cm⁻¹ (kinetic energy 85% O), 1.18 from that at 379 cm⁻¹ (84% O and 12% Mo) and 0.77 from that at 410 cm⁻¹ (85% O). The lowest vibration that adds 0.1 or more is at 197 cm⁻¹ (60% Mo and 37% Y), and adds 0.26. The polar vibrations' mean frequency, weighted by what each adds and taken over inverse squares, is 329 cm⁻¹. That leaves out those under 197 cm⁻¹, which together add only 0.07.", "The lowest optical vibration's kinetic energy is 69% Y, 17% O and 14% Mo, and the highest one's 99% O.", "The structure's symmetry forbids piezoelectricity.", "For comparison, the crystal was relaxed again and calculated wholly in PBEsol, with a U of 4.38 eV on Mo. Its volume there is 1.7% smaller. That gives a mean electronic permittivity of 4.34 and a static one of 11.6, with the lowest vibration at 113 cm⁻¹. That relaxation, and any run in PBEsol with phonons or Berry phases, count in this record's times, but not in its values."]}, "run_times": {"this_property": ["r²SCAN+U finite-difference Γ-point phonons with their ground state (40 atoms, 3×3×3 k-mesh, spin-polarised): 3.7 h on 16 vCPUs (AMD EPYC).", "r²SCAN+U single point with Berry-phase polarisation, 121 runs (40 atoms, 3×3×3 k-mesh, spin-polarised): 2.9 to 5.4 min each on 16 vCPUs (AMD EPYC), summing to 8.3 h.", "HSE06 single point (40 atoms, 8 k-points, spin-polarised): 20 min on 16 vCPUs (AMD EPYC).", "HSE06 DFPT permittivity and Born charges with their ground state (40 atoms, 8 k-points, spin-polarised): 30 min on 32 vCPUs (AMD EPYC).", "PBEsol+U single point, 2 runs (40 atoms, spin-polarised): 27 s (4×4×4 k-mesh) and 45 s (3×3×3 k-mesh) on 16 vCPUs (AMD EPYC).", "PBEsol+U relaxation (40 atoms, 3×3×3 k-mesh, spin-polarised, 6 steps): 72 s on 16 vCPUs (AMD EPYC).", "PBEsol+U single point with band energies, 2 runs (40 atoms, 4×4×4 k-mesh, spin-polarised): 37 s (bands at 6 k-points) and 64 s (bands at 38 k-points) on 16 vCPUs (AMD EPYC).", "PBEsol+U DFPT Γ-point phonons, permittivity and Born charges with their ground state (40 atoms, 3×3×3 k-mesh, spin-polarised): 97 min on 16 vCPUs (AMD EPYC).", "Together these used 241 vCPU-hours."]}}